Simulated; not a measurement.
{"formula": "LiLaTl2", "space_group": "Fm-3m", "property": "Bader charges", "method": {"name": "r²SCAN, with Bader's analysis of the density", "program": "our DFT code", "known_error": "In our tests on over 100 crystals, our DFT code's and VASP's mean charges of an element differed by 0.01 e in the median, and by about 0.3 e at most, in perchlorates, where our DFT code's match a calculation with all the electrons."}, "notes": ["A Bader charge is not an oxidation state: in a salt it's usually smaller, and in an alloy it also counts how the atoms share the space.", "Our own script averages the atoms' charges, and gives any maximum of the density on a bond between two like atoms of a non-metal or metalloid to those atoms.", "Electrons between the atoms, as in an electride, count as an atom's unless the density has a maximum there.", "The values leave out spin–orbit coupling."], "caution": "The crystal's structure or ground state is in some doubt; see the notes after the results.", "structure": {"cell": {"a": 7.554}, "sites": [["Li", "4a", 0, 0, 0], ["La", "4b", 0.5, 0.5, 0.5], ["Tl", "8c", 0.25, 0.25, 0.25]], "relaxed_in": "r²SCAN", "starting_structure": "a calculated one from the Materials Project"}, "values": {"mean_charges_e": {"Li": 0.87, "La": 1.32, "Tl": -1.1}, "mean_basin_volumes_Å3": {"Li": 4.4, "La": 24.9, "Tl": 39.2}}, "ground_state": {"method": "r²SCAN", "program": "our DFT code", "energy_above_hull_meV_per_atom": 27, "magnetic_order": "none"}, "notes_on_the_results": {"notes": ["The remaining notes are on the crystal's structure and ground state.", "The crystal lies 27 meV per atom above another structure of this formula, one built by analogy with a form of LiLaGe₂, in space group Pnma.", "Spin–orbit coupling takes the ground state's density of states at the Fermi level from 0.38 to 0.24 per eV per atom."]}, "run_times": {"this_property": ["Our DFT code, r²SCAN single point with Bader charges (4 atoms, 2,000 k-points): 13 s on 4 vCPUs (Intel Xeon)."]}}